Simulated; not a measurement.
{"formula": "CrCu4Sn", "space_group": "F-43m", "property": "orbital make-up of the electronic states", "method": {"name": "r²SCAN, with Löwdin's projections of the states", "program": "our DFT code", "known_error": "In our tests on 61 crystals, our DFT code and VASP agreed within 0.05 eV on a centre and 1 point on a share nine times in ten, but another choice of orbitals often changes a share by 10 to 60% of itself, and typically moves a centre by 0.1 eV, or by 0.3 for an early metal's d and 0.7 for a metal's p."}, "notes": ["Our DFT code projects the states on free atoms' orbitals, made orthogonal by Löwdin's method, and our own script averages over energy, so counts and shares are approximate.", "A shell's centre is the mean energy of the middle 80% of its filled states, over all its element's atoms, and its marks are the means around their 10% and 90% points. Its count includes its share of the bonds, so a formally empty shell has one too.", "Energies are from the Fermi level, and states are counted down to −12 eV, or −17 for Cr 3d, Sn 5s and Sn 5p. A shell may have gaps between its marks, so its centre is a mean and needn't be a level. Weight in a distant band can pull a mark far out, and the centre too.", "Densities of states are of both spins, and are converged to about 5%, except beside narrow peaks and in dips. Those at the Fermi level are averaged over about 0.1 eV, so beside a steep edge they take in its tail.", "The rest of the states lies in shells that aren't named, such as most elements' outer s, or in no orbital, as between the atoms. Most metals' empty p shells aren't projected on, so their neighbours' counts and shares take in part of that weight.", "These states are calculated without spin–orbit coupling, which would split Sn 5p.", "The remaining notes are on the crystal's structure and ground state.", "r²SCAN puts the magnetic metals Cr, Fe and Co too low in energy beside many of their compounds, so one that has been made can seem unstable, most of all where that element is among its competing phases. r²SCAN puts grey tin, the reference for Sn, about 0.1 eV per atom too far below white tin, the metal (against the real difference in Mehl et al., arXiv:2010.07168). So a metal's formation energy can be about 0.1 eV too high for each Sn atom, as our fit to measured intermetallics also finds, with a wide scatter. That changes its energy above the hull only where elemental Sn is a competing phase.", "r²SCAN can give a metal moments that are too large, or that the real one lacks, and can choose the wrong order."], "structure": {"cell": {"a": 6.921}, "sites": [["Cr", "4a", 0, 0, 0], ["Cu", "16e", 0.6256, 0.6256, 0.6256], ["Sn", "4c", 0.25, 0.25, 0.25]], "relaxed_in": "r²SCAN", "starting_structure": "a calculated one from the Alexandria database"}, "values": {"filled_shells": {"Cr 3d": {"electrons_per_atom": 5.0, "centre_eV": -1.81, "lower_mark_eV": -4.3, "upper_mark_eV": -0.7}, "Cu 3d": {"electrons_per_atom": 9.8, "centre_eV": -3.17, "lower_mark_eV": -4.5, "upper_mark_eV": -1.9}, "Sn 5s": {"electrons_per_atom": 1.5, "centre_eV": -8.08, "lower_mark_eV": -10.0, "upper_mark_eV": -1.9}, "Sn 5p": {"electrons_per_atom": 3.4, "centre_eV": -3.79, "lower_mark_eV": -6.7, "upper_mark_eV": -0.6}}, "states_at_the_fermi_level_per_eV_per_atom": 0.29, "mean_states_per_eV_per_atom_in_ranges_from_the_fermi_level": {"−1.5 to 0 eV": 0.72, "−0.3 to 0 eV": 0.27, "0 to 0.3 eV": 0.29, "0 to 1.5 eV": 0.28}, "shares_at_the_fermi_level_percent": {"Cr 3d": 24, "Sn 5p": 19, "Cu 3d": 15, "Sn 5s": 5, "the rest": 36}, "states_at_the_fermi_level_per_eV_per_atom_of_its_element": {"Cr 3d": 0.43, "Cu 3d": 0.067, "Sn 5s": 0.084, "Sn 5p": 0.34}}, "ground_state": {"method": "r²SCAN", "program": "our DFT code", "energy_above_hull_meV_per_atom": 34, "magnetic_order": "ferromagnetic"}, "notes_on_the_results": {"notes": ["Within 1.5 eV of the Fermi level the density of states, per eV and atom and averaged over about 0.1 eV, is highest (1.67) at −1.25 eV. Within 1.5 eV of the Fermi level it is lowest (0.18) at +0.85 eV."]}, "run_times": {"this_property": ["Our DFT code, r²SCAN single point with density of states (6 atoms, 9×9×9 k-mesh, 17×17×17 k-mesh for the density of states, spin-polarised): 99 s on 4 vCPUs (Intel Xeon)."]}}